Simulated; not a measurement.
{"formula": "FeHf8Te6", "space_group": "Pmmn", "property": "relaxed structure and formation energy", "method": {"name": "r²SCAN", "program": "dft", "known_error": "On magnetic metals in our tests, it missed measured formation enthalpies by 0.08 eV per atom and volumes by 2% on average. Its competing phases and elements may have used any of our builds. Put on one zero, their energies agreed within 0.13 meV per atom in nine of ten, but about one magnetic run in fifty ended in another state."}, "notes": ["A learned potential took the relaxation's first steps, and DFT finished it. No distortion of lower symmetry was looked for, except any that an order of spins or orbitals brings, so the crystal may be unstable against one.", "The values with spin–orbit coupling rest on a further run, with no atom moved and the spins started along c. All the others leave it out.", "The hull is built from a list of measured and predicted phases of these elements, in the same method. Most of those were relaxed by a learned potential and then loosely by DFT, which in a few left the potential's cell as it was.", "In our tests the cohesive energies of 22 transition metals missed by 0.4 eV per atom on average, and a compound carries its elements' errors in proportion.", "The states at the Fermi level are averaged over about 0.1 eV.", "A label such as Hf1 counts that element's sites, in the structure's order.", "Our list of phases has no other structure of this formula, so none was compared.", "r²SCAN can give a metal moments that are too large, or that the real one lacks, and can choose the wrong order."], "values": {"formation_energy_eV_per_atom": -0.674, "energy_above_hull_meV_per_atom": 24, "cohesive_energy_eV_per_atom": 5.29, "band_gap_eV": 0.0, "states_at_fermi_level_per_eV_per_atom": 0.5, "unenhanced_sommerfeld_coefficient_mJ_per_K2_per_mol_of_atoms": 1.17, "density_g_per_cm3": 9.95, "volume_Å3_per_atom": 25.02, "magnetic_order": "antiferromagnetic", "kind_of_order_is_decided_in_this_method": true, "net_moment_μB_per_formula_unit": 0.0, "formation_energy_with_spin_orbit_eV_per_atom": -0.671, "band_gap_with_spin_orbit_eV": 0.0, "states_at_fermi_level_with_spin_orbit_per_eV_per_atom": 0.5, "dimensions_of_bonding": 3, "is_polar": false, "nearest_neighbours_Å": {"Fe–Hf": 2.59, "Hf–Te": 2.85}, "neighbours": {"Fe": "9 Hf (7 at 2.59 to 2.80 and 2 at 3.23 Å)", "Hf1": "1 Fe at 2.65 Å, 4 Te at 2.93 Å and 8 Hf (4 at 3.36, 2 at 3.50 and 2 at 3.76 Å)", "Hf2": "2 Fe at 2.80 Å, 2 Te at 3.01 Å and 10 Hf at 3.07 to 3.76 Å", "Hf3": "4 Te (3 at 2.97 and 1 at 3.09 Å), 8 Hf (6 at 3.18 to 3.32 and 2 at 3.76 Å) and 1 Fe at 3.23 Å", "Hf4": "5 Te (4 at 2.85 and 1 at 2.86 Å) and 7 Hf (2 at 3.32, 2 at 3.43 and 3 at 3.76 Å)", "Hf5": "2 Fe at 2.59 Å (93° apart), 3 Te (2 at 2.99 and 1 at 3.01 Å) and 9 Hf at 3.07 to 3.76 Å", "Te1": "4 Hf (2 at 2.85, 1 at 2.86 and 1 at 2.97 Å)", "Te2": "5 Hf (2 at 2.85, 2 at 2.99 and 1 at 3.09 Å)", "Te3": "6 Hf (2 at 2.93, 2 at 2.97 and 2 at 3.01 Å)"}, "shortest_distances_of_other_pairs_Å": {"Fe–Fe": 3.76}, "lowest_mixture_of_other_formulas": [{"formula": "Hf3Te2", "space_group": "I4/mmm", "share_of_atoms": 0.75, "formation_energy_eV_per_atom": -0.698, "structure_is_from": "the Materials Project"}, {"formula": "HfTe2", "space_group": "P-3m1", "share_of_atoms": 0.15, "formation_energy_eV_per_atom": -0.994, "structure_is_from": "the Materials Project"}, {"formula": "HfFe2", "space_group": "Fd-3m", "share_of_atoms": 0.1, "formation_energy_eV_per_atom": -0.256, "structure_is_from": "the Materials Project"}], "energy_above_that_mixture_meV_per_atom": 24}, "structure": {"origin_choice": 2, "cell": {"a": 3.764, "b": 25.982, "c": 7.675}, "sites": [["Fe", "2a", 0.25, 0.25, 0.203], ["Hf", "2a", 0.25, 0.25, 0.5481], ["Hf", "2b", 0.25, 0.75, 0.0678], ["Hf", "4e", 0.25, 0.1516, 0.9455], ["Hf", "4e", 0.25, 0.5522, 0.9393], ["Hf", "4e", 0.25, 0.6838, 0.7363], ["Te", "4e", 0.25, 0.0478, 0.783], ["Te", "4e", 0.25, 0.0948, 0.2988], ["Te", "4e", 0.25, 0.669, 0.3476]], "relaxed_in": "r²SCAN", "before_relaxation": {"source": "a calculated one from the Materials Project", "space_group": "Pmmn", "origin_choice": 2, "cell": {"a": 3.75, "b": 25.926, "c": 7.663}, "sites": [["Fe", "2a", 0.25, 0.25, 0.2026], ["Hf", "2a", 0.25, 0.25, 0.5452], ["Hf", "2b", 0.25, 0.75, 0.0736], ["Hf", "4e", 0.25, 0.1515, 0.9407], ["Hf", "4e", 0.25, 0.5519, 0.9424], ["Hf", "4e", 0.25, 0.6836, 0.7409], ["Te", "4e", 0.25, 0.0476, 0.7794], ["Te", "4e", 0.25, 0.0946, 0.2954], ["Te", "4e", 0.25, 0.6685, 0.3525]]}}, "notes_on_the_results": {"notes": ["Through its 2 to 5 Te, each Hf shares edges with 1 to 7 Hf, and corners with 3 to 11 Hf (Hf–Te–Hf 63 to 140°). That count leaves out Fe.", "The formation energy is relative to ferromagnetic bcc Fe, hcp Hf and trigonal Te.", "The relaxed crystal is itself among the listed phases, one from the Materials Project, and the Materials Project or the COD lists a sample in its space group."]}, "run_times": {"relaxation_and_ground_state": ["The learned potential PET-OMat, first guess at the structure, which DFT may not use (30 atoms): 10 s on 4 vCPUs (AMD EPYC).", "r²SCAN single point, 23 runs: from 20 s (30 atoms, 64 k-points, light settings) to 11 min (60 atoms, 80 k-points, spin-polarised) on 16 vCPUs (AMD EPYC), summing to 50 min.", "r²SCAN relaxation, 3 runs: from 68 s (30 atoms, 56 k-points, 7 steps) to 7.3 min (60 atoms, 32 k-points, spin-polarised, 7 steps) on 16 vCPUs (AMD EPYC), summing to 12 min.", "r²SCAN single point with band energies (60 atoms, 80 k-points, bands at 78 k-points, spin-polarised): 15 min on 16 vCPUs (AMD EPYC).", "r²SCAN single point with density of states (60 atoms, 16 k-points, 128-point k-mesh for the density of states, spin-polarised): 6.0 min on 16 vCPUs (AMD EPYC).", "r²SCAN+SOC single point with density of states (60 atoms, 16 k-points, 128-point k-mesh for the density of states): 29 min on 16 vCPUs (AMD EPYC).", "Together these used 30 vCPU-hours."]}}